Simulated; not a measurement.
{"formula": "PaBr2Cl2", "space_group": "Cmmm", "property": "altermagnetism and spin splitting", "method": {"name": "r²SCAN+rVV10", "program": "dft", "known_error": "Its classing of a given order agreed with a second analysis for all 137 antiferromagnets in our tests, so it is as sure as the calculated order and structure."}, "notes": ["In the calculated order, spins are opposed in all of the Pa–Pa pairs at 4.29 Å and in none at 6.17 Å. The real crystal's pattern can be another.", "The values leave out spin–orbit coupling.", "The remaining notes are on the crystal's structure and ground state.", "Few compounds of Pa have been made, so a missing competing phase is likelier than usual.", "A partly filled 5f shell has several states in r²SCAN, and a calculation can end in one that is up to 0.1 eV per atom above the lowest, with another gap and another ranking of the magnetic orders.", "The moments on protactinium are the spins alone, without the orbital moment, which opposes the spin and is usually as large or larger. The real moments on protactinium, and their order, may be quite different, or they may vanish.", "r²SCAN puts the filled 5f levels of protactinium too high and the empty ones too low, so the real gap may be much wider than r²SCAN's, as it was by 1.5 to 2 eV in our tests of three dioxides.", "r²SCAN+rVV10 can choose the wrong magnetic order, or give one to a crystal that really has none."], "structure": {"cell": {"a": 8.451, "b": 8.993, "c": 4.289}, "sites": [["Pa", "2a", 0, 0, 0], ["Br", "4h", 0.2279, 0, 0.5], ["Cl", "4i", 0, 0.2826, 0]], "relaxed_in": "r²SCAN+rVV10", "starting_structure": "a calculated one from the Alexandria database"}, "values": {"is_altermagnet": false, "largest_spin_moment_within_a_sphere_μB": 0.83}, "ground_state": {"method": "r²SCAN+rVV10", "program": "dft", "energy_above_hull_meV_per_atom": 99, "magnetic_order": "antiferromagnetic"}, "notes_on_the_results": {"notes": ["It isn't an altermagnet, since a translation takes one spin's atoms to the other's, which makes the two spins' bands the same at every k-point. None of the orders that were searched is one."]}}